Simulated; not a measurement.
{"material": "amorphous Zn₀.₆Zr₀.₄O₀.₈₅N₀.₃₇ on InGaAs₂", "family": "amorphous insulators on silicon, germanium and other cubic channels", "design": {"channel": "InGaAs2", "host": "Zn", "guest": "Zr", "share": 0.4, "nitrogen": 0.3}, "what": "one periodic stack of amorphous Zn₀.₆Zr₀.₄O₀.₈₅N₀.₃₇ and InGaAs₂(001), with two interfaces", "formula": "Ga24In24Zn45Zr30As40N30O72", "method": "A stack is periodic, with two abrupt interfaces on InGaAs₂(001), and has no native oxide, interlayer, hydrogen or fixed charge. Both of the channel's faces end in Ga and In. The insulator has just enough extra anions to take the electrons of the faces' cut bonds. The channel is an unstrained, ordered cell of eight atoms, and not a random alloy. The insulator was melted and quenched between the faces by the learned potential PET-MAD, with every mass set to 25 u, under restraints that keep the channel whole, its back bonds free of anions, the anions apart and the film unpolarised. Then r²SCAN relaxed it for up to about eight steps at one k-point, with the channel's inner planes held, and lined up the two sides by the potentials at their atoms. The insulator's edges are medians over 6 cells of the glass alone, which PET-MAD quenched and r²SCAN relaxed. They are from PBE0 with 1/ε∞ of exact exchange, in one snapshot of PET-MAD's zero-point and 300 K vibrations. The channel's edges are HSE06's at r²SCAN's lattice, with the valence edge raised as spin–orbit coupling raises r²SCAN's. The code is our DFT code, but for the channel's lattice and spin–orbit shift and the glass's ε∞, which are VASP's.", "check_against_measurements": {"summary": "This method failed its check, against internal photoemission from one group on 12 channels and photoemission from seven groups on silicon. Between channels, a change in the insulator's conduction edge over the channel's valence edge was 0.68 eV off (root mean square), where 0.5 was allowed and predicting no change gives 0.70. A change of insulator was 0.69 eV off for electrons, against 0.64, and 0.87 for holes, against 0.92. Without silica, both were about twice as far off as predicting no change. Against internal photoemission, the conduction edges of insulators other than silica lay 0.5 eV too low on silicon, on average, and 0.5 eV too high on germanium. Barriers for holes were 0.7 eV too high on average, and Al₂O₃'s and HfO₂'s on silicon 0.9 to 2.3 eV too high. Nine of the alloy channels weren't compared, SiGe among them. The channel's gap, which the barrier for electrons subtracts, is unchecked, as are the density, the permittivity and the bonds.", "properties": {}}, "caveats": ["The potential feels no long-range field, and it sets where the ions near the interface end up, and so the interface's dipole. Melting eight pairs again in r²SCAN moved their mean barriers by up to 0.7 eV, and the standard errors leave that out.", "A stack has a gap if r²SCAN gives it over 0.3 eV at its one k-point. The others are averaged in, and the mean is unsound if they are the majority.", "By our own rule, a cell is partly crystallised if its cations' strongest Bragg peak is over half a perfect crystal's. Glassy ones have 0.15 to 0.4 of it, and some lie between.", "The hybrid's gaps of these glasses can miss those of real films by about 2 eV either way. Silica's is 9.9 eV against a measured 8.9 (Afanas'ev and Stesmans, 2000)."], "this_stack": {"electron_barrier_ev": 1.191, "hole_barrier_ev": 1.651, "r2scan_gap_at_one_k_point_ev": 1.467}, "mean_of_all_stacks": {"electron_barrier_ev": 1.586, "hole_barrier_ev": 1.257, "percent_with_a_gap": 100.0}, "partly_crystallised": false, "strongest_bragg_peak_of_the_cations": 0.193, "mean_atom_of_the_channel_faces": {"bonds_to_insulator_anions": 2.125, "bonds_to_insulator_cations": 0.375, "bonds_along_the_face": 0.0, "share_with_under_four_bonds": 0.0}, "largest_force_left_ev_angstrom": 0.109, "quench_ps": 15.3, "structure_from_learned_potential": {"lattice_angstrom": [[11.782, 0.0, 0.0], [0.0, 11.782, 0.0], [0.0, 0.0, 34.033]], "sites_fractional": [["Ga", 0.0331, 0.042, 0.4411], ["In", 0.2389, 0.2542, 0.4331], ["Ga", 0.0113, 0.522, 0.4401], ["In", 0.2412, 0.7228, 0.4324], ["Ga", 0.5343, 0.0274, 0.4385], ["In", 0.7352, 0.2357, 0.4259], ["Ga", 0.5164, 0.5194, 0.4279], ["In", 0.7388, 0.7422, 0.4271], ["As", 0.1082, 0.3849, 0.393], ["As", 0.3949, 0.1361, 0.3936], ["As", 0.1196, 0.8816, 0.3964], ["As", 0.3887, 0.629, 0.3868], ["As", 0.6112, 0.3732, 0.386], ["As", 0.9025, 0.1335, 0.3906], ["As", 0.6123, 0.8842, 0.3893], ["As", 0.8951, 0.6292, 0.3909], ["Ga", 0.0033, 0.256, 0.3455], ["In", 0.2555, 0.0032, 0.3496], ["Ga", 0.0077, 0.7571, 0.3479], ["In", 0.2495, 0.4994, 0.3464], ["Ga", 0.499, 0.2496, 0.3447], ["In", 0.7577, 0.0048, 0.3474], ["Ga", 0.5034, 0.7568, 0.3448], ["In", 0.7547, 0.503, 0.3476], ["As", 0.1151, 0.125, 0.3029], ["As", 0.385, 0.375, 0.3029], ["As", 0.1151, 0.625, 0.3029], ["As", 0.385, 0.875, 0.3029], ["As", 0.6151, 0.125, 0.3029], ["As", 0.885, 0.375, 0.3029], ["As", 0.6151, 0.625, 0.3029], ["As", 0.885, 0.875, 0.3029], ["Ga", 0.0, 0.0, 0.2596], ["In", 0.25, 0.25, 0.2596], ["Ga", 0.0, 0.5, 0.2596], ["In", 0.25, 0.75, 0.2596], ["Ga", 0.5, 0.0, 0.2596], ["In", 0.75, 0.25, 0.2596], ["Ga", 0.5, 0.5, 0.2596], ["In", 0.75, 0.75, 0.2596], ["As", 0.1151, 0.375, 0.2164], ["As", 0.385, 0.125, 0.2164], ["As", 0.1151, 0.875, 0.2164], ["As", 0.385, 0.625, 0.2164], ["As", 0.6151, 0.375, 0.2164], ["As", 0.885, 0.125, 0.2164], ["As", 0.6151, 0.875, 0.2164], ["As", 0.885, 0.625, 0.2164], ["Ga", 0.0, 0.25, 0.1731], ["In", 0.25, 0.0, 0.1731], ["Ga", 0.0, 0.75, 0.1731], ["In", 0.25, 0.5, 0.1731], ["Ga", 0.5, 0.25, 0.1731], ["In", 0.75, 0.0, 0.1731], ["Ga", 0.5, 0.75, 0.1731], ["In", 0.75, 0.5, 0.1731], ["As", 0.1151, 0.125, 0.1298], ["As", 0.385, 0.375, 0.1298], ["As", 0.1151, 0.625, 0.1298], ["As", 0.385, 0.875, 0.1298], ["As", 0.6151, 0.125, 0.1298], ["As", 0.885, 0.375, 0.1298], ["As", 0.6151, 0.625, 0.1298], ["As", 0.885, 0.875, 0.1298], ["Ga", 0.9949, 0.0017, 0.0877], ["In", 0.2518, 0.2491, 0.0867], ["Ga", 0.0019, 0.4989, 0.0875], ["In", 0.2554, 0.7457, 0.086], ["Ga", 0.4951, 0.0024, 0.0872], ["In", 0.7504, 0.2528, 0.084], ["Ga", 0.5078, 0.4939, 0.0846], ["In", 0.7464, 0.7507, 0.0854], ["As", 0.1371, 0.3961, 0.0462], ["As", 0.3757, 0.1179, 0.0412], ["As", 0.1147, 0.8773, 0.0474], ["As", 0.3943, 0.6218, 0.0409], ["As", 0.6185, 0.3732, 0.0359], ["As", 0.8896, 0.1266, 0.0412], ["As", 0.6132, 0.887, 0.0433], ["As", 0.8758, 0.6118, 0.0435], ["Ga", 0.029, 0.2637, 0.0081], ["In", 0.2039, 0.0271, 0.9984], ["Ga", 0.9923, 0.7465, 0.0095], ["In", 0.2884, 0.4856, 0.9918], ["Ga", 0.4917, 0.2374, 0.9963], ["In", 0.7215, 0.0344, 0.9971], ["Ga", 0.4741, 0.782, 0.0028], ["In", 0.7602, 0.5008, 0.9891], ["O", 0.7625, 0.2566, 0.5577], ["Zr", 0.2137, 0.0528, 0.7821], ["Zr", 0.2024, 0.9467, 0.8916], ["Zn", 0.764, 0.8436, 0.6906], ["O", 0.0314, 0.9736, 0.8767], ["O", 0.9188, 0.8534, 0.981], ["O", 0.526, 0.3042, 0.6414], ["Zn", 0.3185, 0.2879, 0.7236], ["O", 0.15, 0.1308, 0.5894], ["N", 0.9771, 0.2834, 0.8822], ["Zr", 0.5983, 0.5487, 0.5656], ["Zr", 0.8741, 0.5243, 0.6303], ["N", 0.6876, 0.5179, 0.6189], ["Zn", 0.3999, 0.5904, 0.5077], ["N", 0.6607, 0.1057, 0.4614], ["O", 0.1759, 0.1937, 0.7461], ["O", 0.9217, 0.8212, 0.7], ["O", 0.876, 0.8069, 0.9021], ["Zr", 0.3661, 0.131, 0.8593], ["O", 0.5206, 0.0406, 0.6861], ["Zn", 0.6626, 0.201, 0.5118], ["Zn", 0.3918, 0.4325, 0.8469], ["O", 0.3996, 0.8796, 0.5621], ["O", 0.9133, 0.5718, 0.6848], ["O", 0.6989, 0.1688, 0.6366], ["O", 0.2803, 0.3036, 0.494], ["Zr", 0.4788, 0.0537, 0.5404], ["O", 0.4099, 0.0988, 0.5944], ["Zn", 0.6215, 0.1415, 0.9153], ["O", 0.1473, 0.6207, 0.5686], ["Zr", 0.6143, 0.716, 0.8343], ["O", 0.8754, 0.043, 0.6559], ["Zn", 0.1615, 0.6728, 0.5129], ["Zn", 0.5408, 0.6981, 0.7404], ["O", 0.0648, 0.461, 0.6302], ["Zn", 0.0259, 0.4247, 0.8614], ["Zr", 0.9374, 0.9466, 0.933], ["Zn", 0.5027, 0.2017, 0.7831], ["Zn", 0.9778, 0.0029, 0.8229], ["Zn", 0.0392, 0.758, 0.5875], ["O", 0.0944, 0.6621, 0.9771], ["Zn", 0.0905, 0.1701, 0.8727], ["Zr", 0.6533, 0.0025, 0.835], ["N", 0.2793, 0.5431, 0.8254], ["Zn", 0.7564, 0.7576, 0.6041], ["O", 0.6441, 0.8613, 0.875], ["Zr", 0.853, 0.206, 0.6741], ["N", 0.4104, 0.5812, 0.5672], ["O", 0.5346, 0.3527, 0.8095], ["Zr", 0.7128, 0.7944, 0.9239], ["N", 0.9399, 0.1614, 0.7267], ["Zr", 0.7463, 0.0265, 0.6046], ["O", 0.7429, 0.4715, 0.7528], ["O", 0.8996, 0.1118, 0.942], ["O", 0.7041, 0.6363, 0.9491], ["N", 0.8972, 0.0146, 0.5774], ["O", 0.2817, 0.4419, 0.7378], ["N", 0.5556, 0.6077, 0.7889], ["Zn", 0.8566, 0.2161, 0.8479], ["Zr", 0.5855, 0.4515, 0.7598], ["Zn", 0.1439, 0.1686, 0.6868], ["N", 0.6146, 0.0831, 0.7807], ["Zn", 0.5796, 0.5725, 0.6569], ["O", 0.7959, 0.9825, 0.738], ["O", 0.4719, 0.7053, 0.8652], ["N", 0.7675, 0.8245, 0.4815], ["O", 0.341, 0.8319, 0.9767], ["O", 0.1244, 0.9354, 0.9485], ["N", 0.3901, 0.334, 0.9666], ["O", 0.1241, 0.6108, 0.4587], ["N", 0.3437, 0.8996, 0.6485], ["Zr", 0.1887, 0.1945, 0.5264], ["Zn", 0.3837, 0.2166, 0.6306], ["Zr", 0.7761, 0.1464, 0.7607], ["Zr", 0.1646, 0.5094, 0.7746], ["N", 0.9326, 0.0068, 0.4817], ["O", 0.3791, 0.9423, 0.9054], ["O", 0.6549, 0.5906, 0.4381], ["O", 0.489, 0.2973, 0.7334], ["O", 0.3456, 0.2999, 0.8789], ["Zn", 0.7661, 0.9888, 0.4727], ["Zn", 0.6207, 0.9424, 0.7498], ["Zn", 0.9463, 0.0832, 0.5304], ["O", 0.9299, 0.4415, 0.5702], ["N", 0.1594, 0.1169, 0.4657], ["Zn", 0.1664, 0.8757, 0.6583], ["O", 0.838, 0.3496, 0.6371], ["O", 0.5786, 0.3838, 0.5637], ["O", 0.6378, 0.032, 0.5577], ["N", 0.5713, 0.1141, 0.9677], ["O", 0.365, 0.6844, 0.7417], ["Zn", 0.4522, 0.4451, 0.9299], ["Zn", 0.3223, 0.7276, 0.6579], ["O", 0.8186, 0.0533, 0.8279], ["O", 0.0791, 0.1449, 0.8151], ["N", 0.8939, 0.6719, 0.5956], ["O", 0.9504, 0.4791, 0.4902], ["N", 0.6071, 0.8192, 0.7126], ["Zn", 0.8857, 0.4701, 0.7337], ["O", 0.7322, 0.2373, 0.8871], ["O", 0.5412, 0.813, 0.9505], ["Zr", 0.5369, 0.877, 0.6623], ["Zn", 0.1901, 0.6245, 0.8643], ["Zn", 0.0749, 0.556, 0.9352], ["Zr", 0.8786, 0.3413, 0.5226], ["Zr", 0.2624, 0.5229, 0.5938], ["O", 0.7527, 0.3319, 0.4802], ["O", 0.2601, 0.9866, 0.8359], ["Zr", 0.248, 0.2766, 0.934], ["N", 0.4991, 0.4822, 0.4827], ["O", 0.0253, 0.2181, 0.6454], ["N", 0.3068, 0.7139, 0.4912], ["Zn", 0.679, 0.5245, 0.9038], ["O", 0.2312, 0.7629, 0.8984], ["O", 0.3003, 0.5607, 0.6499], ["O", 0.1806, 0.4316, 0.9419], ["O", 0.1693, 0.7396, 0.6868], ["Zn", 0.5927, 0.2967, 0.8601], ["N", 0.5416, 0.1175, 0.8652], ["Zn", 0.3391, 0.023, 0.6912], ["Zr", 0.6745, 0.3271, 0.6076], ["O", 0.3828, 0.5951, 0.94], ["O", 0.4975, 0.2069, 0.5194], ["O", 0.8621, 0.2644, 0.7942], ["Zn", 0.3934, 0.6216, 0.7974], ["Zr", 0.0576, 0.3134, 0.5965], ["O", 0.6315, 0.8553, 0.8013], ["Zr", 0.026, 0.265, 0.7705], ["N", 0.2268, 0.1234, 0.9011], ["Zn", 0.0186, 0.6912, 0.7086], ["N", 0.7435, 0.5716, 0.5276], ["Zr", 0.9637, 0.9797, 0.7216], ["Zn", 0.2939, 0.0306, 0.4714], ["Zn", 0.3899, 0.8404, 0.5016], ["Zr", 0.0214, 0.036, 0.6177], ["N", 0.1208, 0.8918, 0.6025], ["N", 0.039, 0.416, 0.7346], ["O", 0.1101, 0.6625, 0.7579], ["O", 0.2772, 0.9477, 0.7406], ["O", 0.5274, 0.5327, 0.7073], ["Zn", 0.076, 0.4444, 0.6834], ["O", 0.2822, 0.0523, 0.534], ["O", 0.7495, 0.95, 0.9434], ["O", 0.6179, 0.7335, 0.568], ["Zn", 0.1912, 0.7822, 0.9632], ["N", 0.4434, 0.9776, 0.4811], ["Zr", 0.8685, 0.2758, 0.9287], ["O", 0.7603, 0.4164, 0.9353], ["Zn", 0.3596, 0.5494, 0.705], ["O", 0.543, 0.4444, 0.8843], ["O", 0.0902, 0.0093, 0.6793], ["N", 0.3075, 0.1866, 0.6785], ["O", 0.1501, 0.1933, 0.9785], ["N", 0.0144, 0.2405, 0.5363], ["Zn", 0.6756, 0.4882, 0.4833], ["O", 0.0509, 0.9593, 0.7727], ["O", 0.492, 0.712, 0.6426], ["Zr", 0.5663, 0.205, 0.6891], ["Zn", 0.4812, 0.9845, 0.9466], ["Zn", 0.9291, 0.8502, 0.4958], ["O", 0.7408, 0.6409, 0.8665], ["O", 0.3493, 0.1609, 0.8009], ["Zn", 0.2325, 0.7827, 0.7396], ["Zr", 0.2815, 0.9732, 0.5932], ["N", 0.7186, 0.2366, 0.7132], ["O", 0.0809, 0.3966, 0.8091], ["N", 0.0373, 0.5764, 0.8807], ["Zn", 0.439, 0.3448, 0.501], ["N", 0.6966, 0.8798, 0.6344], ["Zr", 0.9113, 0.5966, 0.5381], ["Zr", 0.4016, 0.7505, 0.9155], ["O", 0.9368, 0.3482, 0.9765], ["Zn", 0.9038, 0.662, 0.8786], ["Zn", 0.4531, 0.7383, 0.5846], ["O", 0.0067, 0.7366, 0.5227], ["Zn", 0.6947, 0.7454, 0.5199], ["O", 0.2146, 0.3555, 0.5779]]}, "structure_after_r2scan": {"lattice_angstrom": [[11.782, 0.0, 0.0], [0.0, 11.782, 0.0], [0.0, 0.0, 34.033]], "sites_fractional": [["Ga", 0.0263, 0.0369, 0.4411], ["In", 0.2344, 0.2486, 0.434], ["Ga", 0.0054, 0.5169, 0.4397], ["In", 0.2347, 0.7168, 0.4322], ["Ga", 0.5267, 0.0235, 0.4386], ["In", 0.7302, 0.2299, 0.4254], ["Ga", 0.5111, 0.5156, 0.4276], ["In", 0.7325, 0.739, 0.4267], ["As", 0.1053, 0.3803, 0.3931], ["As", 0.3917, 0.1358, 0.3934], ["As", 0.1155, 0.8781, 0.3963], ["As", 0.3856, 0.6282, 0.3864], ["As", 0.6087, 0.3707, 0.3857], ["As", 0.8996, 0.1316, 0.3903], ["As", 0.6071, 0.8823, 0.3888], ["As", 0.8919, 0.6282, 0.3908], ["Ga", 0.0019, 0.2542, 0.3453], ["In", 0.2532, 0.0007, 0.35], ["Ga", 0.0056, 0.755, 0.3478], ["In", 0.247, 0.4967, 0.3468], ["Ga", 0.497, 0.2481, 0.3442], ["In", 0.7553, 0.0023, 0.3478], ["Ga", 0.5015, 0.7546, 0.3446], ["In", 0.753, 0.5014, 0.3479], ["As", 0.1151, 0.125, 0.3029], ["As", 0.385, 0.375, 0.3029], ["As", 0.1151, 0.625, 0.3029], ["As", 0.385, 0.875, 0.3029], ["As", 0.6151, 0.125, 0.3029], ["As", 0.885, 0.375, 0.3029], ["As", 0.6151, 0.625, 0.3029], ["As", 0.885, 0.875, 0.3029], ["Ga", 0.0, 0.0, 0.2596], ["In", 0.25, 0.25, 0.2596], ["Ga", 0.0, 0.5, 0.2596], ["In", 0.25, 0.75, 0.2596], ["Ga", 0.5, 0.0, 0.2596], ["In", 0.75, 0.25, 0.2596], ["Ga", 0.5, 0.5, 0.2596], ["In", 0.75, 0.75, 0.2596], ["As", 0.1151, 0.375, 0.2164], ["As", 0.385, 0.125, 0.2164], ["As", 0.1151, 0.875, 0.2164], ["As", 0.385, 0.625, 0.2164], ["As", 0.6151, 0.375, 0.2164], ["As", 0.885, 0.125, 0.2164], ["As", 0.6151, 0.875, 0.2164], ["As", 0.885, 0.625, 0.2164], ["Ga", 0.0, 0.25, 0.1731], ["In", 0.25, 0.0, 0.1731], ["Ga", 0.0, 0.75, 0.1731], ["In", 0.25, 0.5, 0.1731], ["Ga", 0.5, 0.25, 0.1731], ["In", 0.75, 0.0, 0.1731], ["Ga", 0.5, 0.75, 0.1731], ["In", 0.75, 0.5, 0.1731], ["As", 0.1151, 0.125, 0.1298], ["As", 0.385, 0.375, 0.1298], ["As", 0.1151, 0.625, 0.1298], ["As", 0.385, 0.875, 0.1298], ["As", 0.6151, 0.125, 0.1298], ["As", 0.885, 0.375, 0.1298], ["As", 0.6151, 0.625, 0.1298], ["As", 0.885, 0.875, 0.1298], ["Ga", 0.9955, 0.0006, 0.0878], ["In", 0.2504, 0.2507, 0.0861], ["Ga", 0.0014, 0.4988, 0.0874], ["In", 0.2581, 0.7435, 0.0863], ["Ga", 0.495, 0.0015, 0.0866], ["In", 0.7505, 0.2512, 0.0841], ["Ga", 0.5082, 0.4913, 0.0847], ["In", 0.7447, 0.7523, 0.0849], ["As", 0.1329, 0.3955, 0.0449], ["As", 0.3702, 0.113, 0.0408], ["As", 0.1151, 0.8735, 0.0481], ["As", 0.3927, 0.6155, 0.0417], ["As", 0.6152, 0.3677, 0.0357], ["As", 0.888, 0.1226, 0.0413], ["As", 0.6113, 0.8872, 0.0419], ["As", 0.8715, 0.6072, 0.0439], ["Ga", 0.0196, 0.2628, 0.0079], ["In", 0.1947, 0.0259, 0.9983], ["Ga", 0.9971, 0.7356, 0.0113], ["In", 0.28, 0.4889, 0.9901], ["Ga", 0.4855, 0.2312, 0.996], ["In", 0.7218, 0.0366, 0.995], ["Ga", 0.4714, 0.7746, 0.0034], ["In", 0.7613, 0.4892, 0.9889], ["O", 0.754, 0.2499, 0.5561], ["Zr", 0.2005, 0.0476, 0.7814], ["Zr", 0.2053, 0.9446, 0.8913], ["Zn", 0.752, 0.8298, 0.6882], ["O", 0.0271, 0.9761, 0.8776], ["O", 0.9353, 0.8413, 0.9793], ["O", 0.515, 0.296, 0.6399], ["Zn", 0.3053, 0.2803, 0.7243], ["O", 0.1386, 0.1208, 0.5889], ["N", 0.9649, 0.2716, 0.883], ["Zr", 0.5882, 0.5389, 0.564], ["Zr", 0.8641, 0.515, 0.6292], ["N", 0.6761, 0.5082, 0.6178], ["Zn", 0.3911, 0.5815, 0.5067], ["N", 0.6539, 0.1016, 0.4607], ["O", 0.1602, 0.1856, 0.7448], ["O", 0.9076, 0.8127, 0.7], ["O", 0.8699, 0.8037, 0.9004], ["Zr", 0.3508, 0.1473, 0.856], ["O", 0.509, 0.0336, 0.685], ["Zn", 0.6554, 0.194, 0.5112], ["Zn", 0.3869, 0.4379, 0.8447], ["O", 0.3889, 0.8713, 0.5617], ["O", 0.901, 0.5626, 0.6839], ["O", 0.6881, 0.1609, 0.6354], ["O", 0.2745, 0.2976, 0.4948], ["Zr", 0.4688, 0.0455, 0.5402], ["O", 0.3967, 0.0911, 0.5938], ["Zn", 0.6014, 0.1447, 0.9136], ["O", 0.1394, 0.6131, 0.5689], ["Zr", 0.6002, 0.7134, 0.8342], ["O", 0.863, 0.0332, 0.6563], ["Zn", 0.1541, 0.6659, 0.5131], ["Zn", 0.5277, 0.6925, 0.7384], ["O", 0.0523, 0.4514, 0.6301], ["Zn", 0.0148, 0.4138, 0.8626], ["Zr", 0.932, 0.9374, 0.9329], ["Zn", 0.491, 0.1985, 0.7812], ["Zn", 0.9656, 0.9956, 0.8235], ["Zn", 0.0302, 0.748, 0.5878], ["O", 0.0992, 0.6504, 0.9786], ["Zn", 0.0779, 0.1561, 0.8743], ["Zr", 0.6376, 0.0005, 0.8348], ["N", 0.2675, 0.5432, 0.8241], ["Zn", 0.7444, 0.7475, 0.6022], ["O", 0.6356, 0.8619, 0.8747], ["Zr", 0.8421, 0.1972, 0.6732], ["N", 0.4015, 0.5709, 0.5666], ["O", 0.5179, 0.3522, 0.8086], ["Zr", 0.7047, 0.7835, 0.9226], ["N", 0.9264, 0.1535, 0.7267], ["Zr", 0.7357, 0.0178, 0.6043], ["O", 0.7295, 0.4677, 0.7531], ["O", 0.8761, 0.1019, 0.9443], ["O", 0.7074, 0.6273, 0.949], ["N", 0.8868, 0.0091, 0.5774], ["O", 0.2697, 0.435, 0.739], ["N", 0.5403, 0.6059, 0.7883], ["Zn", 0.8459, 0.2067, 0.8476], ["Zr", 0.5717, 0.4492, 0.7589], ["Zn", 0.1349, 0.159, 0.6858], ["N", 0.6021, 0.0802, 0.7797], ["Zn", 0.5669, 0.5645, 0.6552], ["O", 0.7853, 0.9748, 0.7401], ["O", 0.4661, 0.6983, 0.8681], ["N", 0.7587, 0.8189, 0.4816], ["O", 0.3346, 0.8106, 0.9777], ["O", 0.1248, 0.936, 0.9477], ["N", 0.3827, 0.3268, 0.9665], ["O", 0.1188, 0.6043, 0.4582], ["N", 0.3324, 0.8923, 0.6483], ["Zr", 0.1815, 0.1885, 0.5269], ["Zn", 0.3698, 0.2089, 0.63], ["Zr", 0.7639, 0.1415, 0.76], ["Zr", 0.1508, 0.5033, 0.7748], ["N", 0.9245, 0.9986, 0.481], ["O", 0.3716, 0.9262, 0.9095], ["O", 0.6482, 0.5884, 0.4379], ["O", 0.4789, 0.2953, 0.7319], ["O", 0.3325, 0.3101, 0.8784], ["Zn", 0.7568, 0.9825, 0.4728], ["Zn", 0.6123, 0.9358, 0.7494], ["Zn", 0.9392, 0.0754, 0.5298], ["O", 0.9224, 0.4335, 0.569], ["N", 0.1521, 0.1117, 0.4657], ["Zn", 0.1571, 0.8685, 0.6584], ["O", 0.8295, 0.3397, 0.6351], ["O", 0.5674, 0.3741, 0.5623], ["O", 0.6275, 0.0234, 0.5576], ["N", 0.5675, 0.1091, 0.9666], ["O", 0.3522, 0.6794, 0.7381], ["Zn", 0.4444, 0.4313, 0.9277], ["Zn", 0.312, 0.7189, 0.6584], ["O", 0.8048, 0.0455, 0.8284], ["O", 0.0686, 0.1382, 0.8148], ["N", 0.8842, 0.663, 0.5948], ["O", 0.9443, 0.4725, 0.4895], ["N", 0.598, 0.813, 0.7117], ["Zn", 0.8724, 0.4638, 0.7339], ["O", 0.7194, 0.2329, 0.8854], ["O", 0.5364, 0.8013, 0.9508], ["Zr", 0.5263, 0.8697, 0.6615], ["Zn", 0.1784, 0.6195, 0.8639], ["Zn", 0.0661, 0.5534, 0.935], ["Zr", 0.8728, 0.3338, 0.5214], ["Zr", 0.2529, 0.5134, 0.5935], ["O", 0.7478, 0.3267, 0.4788], ["O", 0.2562, 0.9884, 0.8354], ["Zr", 0.239, 0.274, 0.9349], ["N", 0.4935, 0.4754, 0.482], ["O", 0.015, 0.2082, 0.6452], ["N", 0.2987, 0.7067, 0.491], ["Zn", 0.6721, 0.5192, 0.9041], ["O", 0.2215, 0.7562, 0.8986], ["O", 0.2898, 0.5516, 0.6494], ["O", 0.167, 0.4253, 0.9421], ["O", 0.1559, 0.7298, 0.6858], ["Zn", 0.5846, 0.2967, 0.8577], ["N", 0.5237, 0.121, 0.8637], ["Zn", 0.329, 0.015, 0.6911], ["Zr", 0.6636, 0.3183, 0.6063], ["O", 0.3703, 0.5802, 0.9409], ["O", 0.4895, 0.1971, 0.5188], ["O", 0.8498, 0.258, 0.7941], ["Zn", 0.3773, 0.6215, 0.7941], ["Zr", 0.0458, 0.3049, 0.5963], ["O", 0.6068, 0.8548, 0.8015], ["Zr", 0.0137, 0.2583, 0.7706], ["N", 0.225, 0.1224, 0.9005], ["Zn", 0.0056, 0.6827, 0.7076], ["N", 0.7348, 0.5636, 0.5267], ["Zr", 0.9499, 0.9708, 0.7219], ["Zn", 0.2844, 0.0214, 0.4716], ["Zn", 0.3834, 0.8326, 0.5013], ["Zr", 0.0106, 0.0268, 0.6178], ["N", 0.1096, 0.8836, 0.6021], ["N", 0.0249, 0.4098, 0.7346], ["O", 0.0958, 0.6567, 0.7577], ["O", 0.2624, 0.9394, 0.7406], ["O", 0.5157, 0.5284, 0.7063], ["Zn", 0.0618, 0.4376, 0.6834], ["O", 0.2718, 0.043, 0.5334], ["O", 0.7485, 0.9256, 0.948], ["O", 0.6055, 0.7232, 0.5666], ["Zn", 0.1796, 0.7819, 0.9624], ["N", 0.4357, 0.971, 0.481], ["Zr", 0.8531, 0.2659, 0.9288], ["O", 0.7439, 0.4041, 0.9356], ["Zn", 0.3467, 0.5379, 0.7041], ["O", 0.5361, 0.4431, 0.8828], ["O", 0.0772, 1.0, 0.6792], ["N", 0.2984, 0.1793, 0.6788], ["O", 0.1384, 0.1895, 0.9781], ["N", 0.0075, 0.2324, 0.5355], ["Zn", 0.6714, 0.4809, 0.4815], ["O", 0.0383, 0.9517, 0.7728], ["O", 0.4798, 0.7052, 0.642], ["Zr", 0.5533, 0.1987, 0.6881], ["Zn", 0.4834, 0.9743, 0.9466], ["Zn", 0.9202, 0.8421, 0.4956], ["O", 0.7291, 0.641, 0.8669], ["O", 0.3335, 0.1656, 0.797], ["Zn", 0.2165, 0.7757, 0.7387], ["Zr", 0.2693, 0.9642, 0.592], ["N", 0.7066, 0.2283, 0.7116], ["O", 0.069, 0.3899, 0.8094], ["N", 0.0268, 0.5678, 0.8806], ["Zn", 0.4348, 0.3386, 0.502], ["N", 0.6856, 0.8699, 0.6331], ["Zr", 0.9023, 0.5896, 0.5371], ["Zr", 0.3898, 0.7391, 0.9182], ["O", 0.92, 0.3428, 0.9769], ["Zn", 0.8959, 0.6576, 0.8779], ["Zn", 0.4418, 0.7289, 0.5839], ["O", 0.999, 0.7277, 0.5219], ["Zn", 0.6837, 0.7329, 0.5181], ["O", 0.2035, 0.3455, 0.5782]]}, "definitions": "The barrier for holes is the channel's valence edge less the insulator's, and that for electrons is the insulator's conduction edge less the channel's. By our own rule, the glass's valence edge passes over one filled level for every 20 anions, which in oxides usually puts it 0.2 to 0.7 eV under the highest, and with nitrogen can put it further. Its conduction edge passes over up to as many empty levels that are spread over fewer than ten atoms.", "run_times": ["r²SCAN and HSE06 on the channel's crystal in our DFT code (8 atoms): 279 s on 16 vCPUs (AMD EPYC).", "melt, quench and vibrations of the glass with PET-MAD, 6 runs (122 atoms): 2,447 to 2,571 s each on 4 vCPUs (AMD EPYC).", "r²SCAN relaxation of the glass in our DFT code, 6 runs (122 atoms): 163 to 595 s each on 16 vCPUs (AMD EPYC, Intel Xeon).", "levels of the glass in our DFT code, once with HSE06 and twice with dielectric-dependent PBE0, 6 runs (122 atoms): 713 to 1,082 s each on 16 vCPUs (Intel Xeon).", "melt and quench of the insulator on the channel with PET-MAD, 10 runs (265 atoms): 601 to 1,542 s each on 16 vCPUs (AMD EPYC, Intel Xeon).", "r²SCAN relaxation of the stack in our DFT code, 10 runs (265 atoms): 238 to 955 s each on 16 vCPUs (AMD EPYC, Intel Xeon)."]}